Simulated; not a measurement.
{"formula": "ErAl3(BO3)4", "space_group": "R32", "property": "lattice thermal conductivity", "of": {"temperature_K": 300}, "method": {"name": "the phonons' Boltzmann equation with three-phonon, four-phonon and isotope scattering, and wave-like tunnelling between branches, on forces from r²SCAN", "program": "Our DFT code, phono3py 4.13 and FourPhonon 1.3, with our own scripts for the force constants", "known_error": "In our test of r²SCAN near 300 K on 44 crystals that are bonded in three dimensions, it lay typically 13% above single crystals' measured values and 50% above polycrystals', and one in ten was off by a factor of 2."}, "notes": ["The conductivity is a mean over directions, for the perfect lattice as it is at 0 K, whether or not that survives to this temperature.", "The force constants were fitted to the forces in 70 randomly displaced supercells, with Born charges found by perturbation theory in our DFT code with r²SCAN.", "The strongest bonds set the cubic forces' share, which says little of a loosely held atom.", "The carriers' medians are weighted by the heat that each mode carries, and that of the free path needn't be the product of the other two. These medians follow whichever modes still carry the heat, so more scattering can raise them.", "Branches are counted from the lowest at each wavevector.", "The phonons' mesh has 375 wavevectors, and a listed mode's share of the heat is that of all its equivalent wavevectors together. The modes nearest Γ also stand for the longer waves that the mesh misses, so their shares, and those of the lowest frequencies, depend on the mesh.", "Tunnelling between branches is in the conductivity, and is left out of the shares of the heat and of the medians.", "The 4f levels of Er, which scatter phonons and hold heat in a real crystal, are left out.", "An element's sites are numbered in the order in which the structure lists them.", "Wavevectors q are in the reciprocal axes of the conventional cell.", "Our tests of these vibrations against measurement had no crystal with a partly filled 4f shell in the core.", "The remaining notes are on the crystal's structure and ground state.", "Er is calculated as trivalent, with its 4f electrons held in the core, so their moment and levels are left out. Its PAW file is pslibrary's, regenerated with an added f projector that was set by agreement with VASP.", "The gap in r²SCAN is usually too narrow, but the 4f levels that are left out, above all Pr's and Tb's, can really lie inside a wide gap, and make the real one narrower still."], "values": {"conductivity_W_per_m_K": 9.6, "conductivity_by_axis_W_per_m_K": {"a": 9.5, "b": 9.5, "c": 9.8}, "isotopically_pure_conductivity_W_per_m_K": 9.7, "conductivity_in_100_nm_grains_W_per_m_K": 7.3, "frequency_below_which_heat_is_carried_in_100_nm_grains_cm-1": {"50%": 142, "90%": 334}, "percent_of_heat_by_the_lowest_three_branches_in_100_nm_grains": 39, "lattice_thermal_diffusivity_mm2_per_s": 3.5, "isochoric_heat_capacity_MJ_per_m3_K": 2.71, "heat_carriers": {"median_free_path_nm": 19, "median_speed_km_per_s": 3.2, "median_lifetime_ps": 5.5, "percent_of_heat_capacity_that_carries_half_the_heat": 3.3}, "frequency_below_which_heat_is_carried_cm-1": {"50%": 113, "90%": 305}, "percent_of_heat_by_frequency_cm-1": {"0 to 50": 15, "50 to 100": 32, "100 to 150": 15, "150 to 200": 16, "200 to 250": 7, "250 to 300": 5, "300 to 350": 4, "350 to 400": 1, "400 to 450": 2, "over 450": 3}, "percent_of_heat_by_branch": {"1": 19, "2": 19, "3": 11, "4": 12, "5": 10, "6": 8, "7 to 60": 21}, "modes_that_carry_the_most_heat": [{"branch": 2, "at": "q = (1/5, 0, 0)", "equivalent_wavevectors": 6, "frequency_cm-1": 42, "speed_km_per_s": 4.7, "lifetime_ps": 34, "percent_of_heat": 5.2}, {"branch": 1, "at": "q = (1/5, 0, 0)", "equivalent_wavevectors": 6, "frequency_cm-1": 33, "speed_km_per_s": 3.9, "lifetime_ps": 39, "percent_of_heat": 4.1}, {"branch": 3, "at": "q = (1/5, 0, 0)", "equivalent_wavevectors": 6, "frequency_cm-1": 69, "speed_km_per_s": 5.5, "lifetime_ps": 14, "percent_of_heat": 3.0}, {"branch": 3, "at": "q = (0, 0, 1/5)", "equivalent_wavevectors": 2, "frequency_cm-1": 67, "speed_km_per_s": 5.6, "lifetime_ps": 25, "percent_of_heat": 2.2}, {"branch": 2, "at": "q = (1/5, 0, 1/5)", "equivalent_wavevectors": 6, "frequency_cm-1": 56, "speed_km_per_s": 3.3, "lifetime_ps": 28, "percent_of_heat": 1.9}, {"branch": 2, "at": "q = (0, 0, 1/5)", "equivalent_wavevectors": 2, "frequency_cm-1": 38, "speed_km_per_s": 4.0, "lifetime_ps": 39, "percent_of_heat": 1.8}, {"branch": 3, "at": "q = (0, 1/5, 1/5)", "equivalent_wavevectors": 6, "frequency_cm-1": 84, "speed_km_per_s": 4.7, "lifetime_ps": 11, "percent_of_heat": 1.5}, {"branch": 1, "at": "q = (1/5, 0, 1/5)", "equivalent_wavevectors": 6, "frequency_cm-1": 43, "speed_km_per_s": 2.9, "lifetime_ps": 26, "percent_of_heat": 1.5}], "heat_capacity_weighted_anharmonic_linewidth_percent_of_frequency": 1.1, "cubic_forces_at_classical_thermal_displacements_percent_of_harmonic": 11, "four_phonon_percent_of_heat_carrying_phonons_scattering": 6, "tunnelling_percent_of_conductivity": 6}, "structure": {"cell": {"a": 9.269, "c": 7.2}, "sites": [["Er", "3a", 0, 0, 0], ["Al", "9d", 0.5556, 0, 0], ["B", "3b", 0, 0, 0.5], ["B", "9e", 0.4435, 0, 0.5], ["O", "9e", 0.5918, 0, 0.5], ["O", "9e", 0.8512, 0, 0.5], ["O", "18f", 0.0328, 0.2159, 0.1867]], "relaxed_in": "r²SCAN", "starting_structure": "a measured one from the Crystallography Open Database"}, "ground_state": {"method": "r²SCAN", "program": "our DFT code", "energy_above_hull_meV_per_atom": 0, "magnetic_order_without_4f_moments": "none"}, "notes_on_the_results": {"notes": ["The conductivity would be 7% higher without four-phonon scattering, and unchanged in the relaxation-time approximation.", "Our own correction for the longest sound waves, which phono3py's mesh samples poorly, gives 10% of the conductivity.", "The grains' walls are taken to scatter every phonon. The conductivity in grains includes 0.61 W/(m K) of tunnelling, which was calculated again with the walls' scattering added to the modes' widths.", "Tunnelling isn't calculated again for the mean values without four-phonon scattering and with one isotope of each element, but is held at 0.60 W/(m K).", "By the fitted force constants, the lowest optical mode at Γ is 76 cm⁻¹, with 45% of its kinetic energy on Er and 43% on O (23% on O1 and 14% on O3); and the lowest mode of the waves that double the cell, at q = (1/2, 0, 1/2), is 66 cm⁻¹, with 78% of its kinetic energy on Er and 16% on O (11% on O3). A mode can be low because its atoms are heavy, so these shares needn't show which atom is held most loosely.", "A separate calculation of its harmonic spectrum, by frozen waves, found no imaginary mode at its own wavevectors."]}, "run_times": {"this_property": ["Drawing of randomly displaced supercells: 3 s on 4 vCPUs (AMD EPYC).", "Our DFT code, r²SCAN single point, 12 runs: from 13 s (60 atoms, 6 k-points) to 21 s (60 atoms, 2×2×2 k-mesh) on 4 vCPUs (AMD EPYC), summing to 3.4 min.", "Our DFT code, r²SCAN single point, 62 runs: from 5 s (80 atoms, 2×2×2 k-mesh) to 25 s (100 atoms, 12 k-points) on 16 vCPUs (AMD EPYC), summing to 11 min.", "Our DFT code, r²SCAN DFPT permittivity and Born charges with their ground state (20 atoms, 4×4×4 k-mesh): 60 s on 16 vCPUs (AMD EPYC).", "phono3py and FourPhonon, phonon Boltzmann transport with three-phonon scattering and randomly sampled four-phonon processes, after a fit of force constants to given forces (20 atoms, 375 three-phonon q-points): 3.6 min on 16 vCPUs (AMD EPYC).", "Together these used 4.4 vCPU-hours."]}}